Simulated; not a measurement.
{"formula": "W3RuIr2", "space_group": "P4/mmm", "property": "electric field gradients and quadrupole couplings", "method": {"name": "r²SCAN", "program": "dft", "known_error": "These runs use's own PAW data, which differ from the ground state's."}, "notes": ["The gradients are for atoms at rest. Vzz is the tensor's principal value of largest size. A coupling is the size of eQVzz/h, for the isotope's tabulated quadrupole moment Q (Stone, IAEA, INDC(NDS)-0833, 2021). A site's number counts its element's sites in the structure's order.", "Spin–orbit coupling is left out, which can move the gradients at and beside W and Ir. In our tests it moved some heavy elements' by next to nothing, and Bi's in Bi₂Se₃ by over half.", "We haven't compared a gradient at W1 and W2 with measurement, so the known error doesn't cover it."], "caution": "Some of these results are doubtful; see the notes after them.", "structure": {"cell": {"a": 2.766, "c": 11.639}, "sites": [["W", "1a", 0, 0, 0], ["W", "2g", 0, 0, 0.336], ["Ru", "1d", 0.5, 0.5, 0.5], ["Ir", "2h", 0.5, 0.5, 0.166]], "relaxed_in": "r²SCAN", "starting_structure": "a calculated one from the Alexandria database"}, "values": {"sites": {"W1": {"Vzz_1e21_V_per_m2": 6.73, "asymmetry": 0.0}, "W2": {"Vzz_1e21_V_per_m2": 4.16, "asymmetry": 0.0}, "Ru": {"Vzz_1e21_V_per_m2": -0.25, "asymmetry": 0.0, "isotope": "101Ru", "quadrupole_coupling_size_MHz": 2.82, "highest_NQR_line_MHz": 0.845}, "Ir": {"Vzz_1e21_V_per_m2": -3.11, "asymmetry": 0.0, "Vzz_axis": "along c", "isotope": "191Ir", "quadrupole_coupling_size_MHz": 61.4, "highest_NQR_line_MHz": 30.7}}}, "ground_state": {"method": "r²SCAN", "program": "dft", "energy_above_hull_meV_per_atom": 70, "magnetic_order": "none"}, "notes_on_the_results": {"notes": ["By Löwdin's projections in the DFT code, Ir's d orbitals hold 7.88 electrons, and dxy + dx²−y² − (dxz + dyz)/2 − dz² is +0.02, with z along the axis of Vzz. These counts move charge from anions to cations, so they compare only between sites with like neighbours, and to about 0.03 electron. A positive imbalance makes Vzz more positive, but uneven p orbitals, which aren't counted, often outweigh it.", "The gradient at Ir is less sure than the known error says.", "At W1, W2 and Ru, a coarser mesh of k-points may change the gradient by up to a quarter, or by 0.04 × 10²¹ V/m² where it is small."]}, "run_times": {"this_property": ["r²SCAN single point with electric field gradients (6 atoms, 4,410 k-points): 98 s on 4 vCPUs (Intel Xeon).", "r²SCAN single point with electric field gradients on a coarser k-mesh as a check (6 atoms, 2,048 k-points): 15 s on 4 vCPUs (Intel Xeon).", "r²SCAN single point (6 atoms, 972 k-points): 19 s on 4 vCPUs (AMD EPYC).", "Together these used 8.8 vCPU-minutes."]}}